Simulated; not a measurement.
{"series": "Guests put into the same voids of amorphous Ru₈₀P₂₀, in which only the guest changes", "guest": "Ga", "host": "amorphous Ru₈₀P₂₀", "what": "One extra Ga atom, put in turn into each cell's roomiest void and the roomiest that lies 4.5 Å or more from that, and the lowest way that was found out of the place in which it comes to rest. That can be the site of a host atom, which it has pushed away. These are single hops, often uphill or with neighbours moving too, and not a path across the film.", "method": "Plane-wave PAW DFT in our DFT code, in neutral cells at the host's own lattice, with a Gaussian smearing of 0.1 eV and no vibrational terms. r²SCAN relaxed the atoms to about 0.025 eV/Å, and ran climbing-image elastic bands to 0.06, at the one k-point (¼, ¼, ¼) and without the program's default test that a top has only one unstable direction. Its energies are single points with a search for lower electronic states, on a shifted 2×2×2 mesh, with a smooth cutoff centred on 510 eV, and are extrapolated to no smearing. PBEsol and RPBE have the same structures, scaled to the host's volume in that functional, with no relaxation or search of their own, so a very low barrier can come out negative. They start from r²SCAN's state, or for a foreign guest from V to Ni afresh, with a moment on it.", "search": "The learned potential PET-MAD-S 1.6 let the guest fall, up to six times, to any lower state that it found within 2 Å or behind a barrier under 0.3 eV. It then pulled it in up to 16 directions until it rested in a well 2 Å or more away, and relaxed up to six of those paths. r²SCAN ran up to four of the lowest. From r²SCAN's start, another learned potential then made bands to up to 32 points around the guest, and r²SCAN ran up to three of the lowest. Where r²SCAN met a lower start, both searches proposed again from there, for up to six rounds in all. r²SCAN's lowest band from the last start that moves the guest 1.8 Å or more is given, with any that ends in a well preferred. In 1 of the voids a like guest's result pointed to a much lower path or site, so its path, or its whole structure with this guest in its place, was tried too, with more rounds from any lower start. ", "definitions": "The solution energy is the cell's with the guest, less the host's and that of an atom of the guest's element. Where the host relaxed to a lower state once the guest was taken out, that state is the reference (host_settled_by_eV). The barrier is the path's top over its start, and the top over the element is the sum of those two. Any settling of the glass along the path counts in its top and end. An element's reference is its crystal, relaxed in each functional: orthorhombic (α) Ga. A rate is (kT/h) exp(−barrier/kT), with that prefactor assumed, for a guest that is already at the start. It ignores the hop back, and so is no rate of diffusion. Neighbours lie within 0.45 Å of the sum of the two covalent radii. Charges and volumes are Bader's, and are null where the program warned of unstable basins at or beside the guest, and for Be, whose charges proved erratic. Moments are Hirshfeld's, and in a host that is otherwise no magnet a small one on the cell alone may be an artefact. atoms_near lists those within 3.6 Å of the guest, by their x, y and z from it in Å. band is at the one k-point, and gives each image's distance of the guest from its start in Å, and its energy in eV. Of the other bands, an unfinished one was usually stopped as too high, so its top is no saddle, and one to no well ends under 0.05 eV below its top. band's_warnings are the program's own codes. estimated_change_at_a_relaxed_volume_eV comes from the pressures and the bulk modulus, and isn't included in any value.", "lab_check": "This missed its check. In 16 scored cases in Pd–Cu–Si and Fe–Ni–B glasses, the main method's mean barrier was on average 58% from the measured activation energy of diffusion (as tabulated by Faupel et al., Rev. Mod. Phys., 2003), and too low in all, where our mark was 25%. So these single hops' barriers and rates shouldn't be taken for those of long-range diffusion. Changes between guests in one glass were off by a mean of 0.84 eV, or 95% of their measured size, and 29 of the 45 over 0.3 eV had the right sign. No solution energy was checked.", "known_errors": "Sites differ, so in nitrides and carbides a case's mean solution energy has a standard error of about 0.24 eV (34% of its typical size), and its mean barrier one of 0.23 eV (18%). In other hosts those are 0.16 eV (26%) and 0.18 eV (16%). A missed path leaves a barrier too high, and a missed site leaves a solution energy too high and usually its barrier too low. A settling of the glass that no run exposed counts as binding, and leaves a solution energy too low. The later rounds of the search lowered the first round's top by over 0.1 eV in 161 of 791 voids. In 5% of hops the motion across the top is chiefly the host's, so the barrier of the guest's own step may differ. In 15 cases, a search twice as hard from another seed moved 90 solution energies by a mean of 0.24 eV (31% of their mean size): 22 down and 14 up by over 0.1 eV, and at worst by 2.0. It moved 88 barriers by a mean of 0.29 eV (22% of their mean size): 22 down and 24 up by over 0.1 eV, and at worst by 2.5. It moved those 15 cases' mean barriers by a mean of 0.16 eV (12% of their mean size). Going from the one k-point to the mesh moved 1309 barriers of voids and vacancies by a mean of 0.05 eV (5% of their mean size), and a 3×3×3 mesh then moved 16 voids' barriers by a mean of 0.02 eV (1% of their mean size). VASP's r²SCAN, on the same structures, differed from 23 barriers by a mean of 0.005 eV (0.5% of their mean size). The test of a top's order left 13 voids' barriers unchanged, 12 of them in metallic glasses. Three more, in trial cells of nitrides, gave no comparison, as the repeat found a lower start. No larger cell was tried.", "the_host": {"cells": "3 periodic cells with no surface, chosen from four or five for a low energy and no strong Bragg peak, though so small a cell can be partly ordered or demixed. Learned potentials quenched them from the melt (NEP89, under 1 GPa, at about 2 and 40 K/ps). The learned PET-MAD-S 1.6 annealed each briefly and kept whichever of 500 or more local disturbances, swaps of unlike atoms among them, lowered it, and r²SCAN relaxed it to about zero stress. Such a glass can still settle further, and a deposited film can be more porous, less pure or crystalline.", "atoms_in_a_cell": {"P": 20, "Ru": 80}, "in_r²SCAN_without_spin": {"density_g_cm3": 10.66, "one_cell's_rough_bulk_modulus_GPa": 290, "states_at_the_Fermi_level_per_eV_and_atom": 0.82, "mean_Bader_charges_e": {"P": -0.18, "Ru": 0.04}}}, "over_the_voids": {"solution_energy_eV": {"count": 6, "mean": {"PBEsol": -0.03, "RPBE": 0.14}, "r²SCAN's_range": [-0.7, 0.59], "r²SCAN's_standard_error": 0.18, "methods'_agreement_beyond_0.05_eV": {"on_each_member's_sign": {"agree": 4, "disagree": 1, "too_close_to_tell": 1}, "on_each_pair's_order": {"agree": 14, "disagree": 1}}}, "barrier_eV": {"count": 6, "mean": {"r²SCAN": 0.98, "PBEsol": 1.03, "RPBE": 0.9}, "r²SCAN's_range": [1.42], "r²SCAN's_standard_error": 0.12, "methods'_agreement_beyond_0.05_eV": {"on_each_member's_sign": {"agree": 6, "disagree": 0}, "on_each_pair's_order": {"agree": 11, "disagree": 2, "too_close_to_tell": 2}}}, "top_over_the_element_eV": {"count": 6, "mean": {"r²SCAN": 1.08, "PBEsol": 1.0, "RPBE": 1.04}, "r²SCAN's_range": [0.07, 1.54], "r²SCAN's_standard_error": 0.23, "methods'_agreement_beyond_0.05_eV": {"on_each_member's_sign": {"agree": 5, "disagree": 1}, "on_each_pair's_order": {"agree": 11, "disagree": 1, "too_close_to_tell": 3}}}}, "voids": [{"cell": 1, "barrier_eV": {"PBEsol": 1.55, "RPBE": 1.24}, "end_over_start_eV": {"PBEsol": 0.67, "RPBE": 0.42}, "log10_of_the_hop's_rate_per_s": {"100 °C": {"r²SCAN": -4.6, "PBEsol": -8.0, "RPBE": -3.9, "spread": 4.1}, "400 °C": {"r²SCAN": 3.4, "PBEsol": 1.5, "RPBE": 3.9, "spread": 2.4}}, "in_r²SCAN": {"start's_distance_from_the_void_Å": 0.9, "at_the_start": {"neighbours": {"P": {"count": 1, "shortest_Å": 2.6, "mean_Å": 2.6}, "Ru": {"count": 8, "shortest_Å": 2.39, "mean_Å": 2.57}}, "charge_e": 0.52, "volume_Å³": 10.6, "moment_μB": 0.0, "atoms_near": "Ru -1.37 1.49 1.27; Ru -0.60 -1.77 -1.54; Ru -0.05 -1.10 2.19; Ru 0.88 2.33 -0.39; Ru 1.87 -1.75 0.20; Ru 1.60 -0.31 -2.00; P -0.05 1.27 -2.27; Ru -2.76 -0.37 -0.21; Ru 1.28 1.35 2.11; Ru 3.11 0.68 -0.03; P 0.19 -3.24 0.26; Ru -1.85 -2.58 0.83; P 2.66 -0.45 2.10; Ru -2.08 0.17 -2.75; P -0.83 0.64 3.40"}, "host_atoms_displaced_over_1_Å_at_the_start": {}, "rise_in_the_cell's_pressure_on_insertion_GPa": 3.27, "estimated_change_at_a_relaxed_volume_eV": {"solution_energy": -0.16, "barrier": -0.13}, "at_the_top": {"neighbours": {"P": {"count": 1, "shortest_Å": 2.46, "mean_Å": 2.46}, "Ru": {"count": 7, "shortest_Å": 2.38, "mean_Å": 2.54}}, "charge_e": 0.53, "volume_Å³": 11.0, "moment_μB": 0.0, "atoms_near": "Ru -1.49 1.60 -0.93; Ru 2.07 -1.17 -0.63; Ru -1.33 0.72 1.94; P 0.99 -1.61 1.57; Ru 1.39 0.63 1.96; Ru -0.44 -0.89 -2.32; Ru -0.29 -2.58 -0.21; P 0.48 1.18 -2.47; Ru 1.14 2.49 -0.78; P -2.78 -0.15 -1.45; Ru -2.34 -1.92 1.72; Ru 0.29 3.10 1.75"}, "moving_most_across_the_top": "the guest", "at_the_end": {"neighbours": {"P": {"count": 1, "shortest_Å": 2.53, "mean_Å": 2.53}, "Ru": {"count": 8, "shortest_Å": 2.39, "mean_Å": 2.63}}, "charge_e": 0.54, "volume_Å³": 11.3, "moment_μB": 0.0}, "jump_Å": 3.91, "neighbours_left_behind": 7, "other_atoms_that_moved_over_1_Å": ["P 1.5", "Ru 1.4", "Ru 1.2"], "band": [[0.0, 0.0], [0.2, 0.07], [0.3, 0.12], [0.0, 0.0], [0.2, 0.07], [0.7, 0.14], [1.0, 0.52], [1.5], [2.4], [3.7, 0.56], [3.9, 0.51]], "band's_warnings": ["neb_end_point"], "other_bands'_tops_eV": ["1.73 (unfinished)", "2.08 (unfinished)", "2.09 (unfinished)", "2.41 (unfinished)", "2.42 (unfinished)"], "moved_with_spin": false, "rise_in_the_cell's_pressure_from_start_to_top_GPa": 1.18}}, {"cell": 1, "barrier_eV": {"PBEsol": 0.92, "RPBE": 0.7}, "end_over_start_eV": {"PBEsol": 0.87, "RPBE": 0.63}, "log10_of_the_hop's_rate_per_s": {"100 °C": {"r²SCAN": 2.7, "PBEsol": 0.5, "RPBE": 3.4, "spread": 2.9}, "400 °C": {"r²SCAN": 7.5, "PBEsol": 6.3, "RPBE": 7.9, "spread": 1.6}}, "in_r²SCAN": {"start's_distance_from_the_void_Å": 0.7, "at_the_start": {"neighbours": {"P": {"count": 2, "shortest_Å": 2.5, "mean_Å": 2.51}, "Ru": {"count": 9, "shortest_Å": 2.43, "mean_Å": 2.63}}, "charge_e": 0.57, "volume_Å³": 10.3, "moment_μB": 0.0, "atoms_near": "Ru -0.46 2.15 -1.04; Ru 1.68 -1.27 -1.29; P 1.07 1.91 1.22; P 0.19 -2.48 0.28; Ru -0.78 -1.29 2.06; Ru -0.62 -0.17 -2.48; Ru -1.84 -1.72 -0.54; Ru -1.33 1.57 1.57; Ru 2.23 1.49 -0.73; Ru 1.96 -1.24 1.54; Ru -2.73 0.71 -0.87; P -3.03 -0.38 1.20"}, "host_atoms_displaced_over_1_Å_at_the_start": {"P": 1, "Ru": 1}, "rise_in_the_cell's_pressure_on_insertion_GPa": 2.88, "estimated_change_at_a_relaxed_volume_eV": {"solution_energy": -0.13, "barrier": -0.12}, "at_the_top": {"neighbours": {"P": {"count": 1, "shortest_Å": 2.69, "mean_Å": 2.69}, "Ru": {"count": 8, "shortest_Å": 2.35, "mean_Å": 2.56}}, "charge_e": 0.47, "volume_Å³": 11.0, "moment_μB": 0.0, "atoms_near": "Ru 2.13 0.75 -0.63; Ru -2.09 -0.34 -1.11; Ru 0.98 0.34 2.17; Ru -0.27 -2.45 -0.37; Ru -1.87 1.58 0.71; Ru -0.61 1.71 -1.96; P -1.58 -1.74 1.32; Ru 0.95 -0.92 -2.44; Ru 0.51 2.70 0.71; Ru -1.70 -0.05 2.89; Ru 0.92 -2.41 2.27; P 3.15 0.77 1.38"}, "moving_most_across_the_top": "the guest", "at_the_end": {"neighbours": {"P": {"count": 1, "shortest_Å": 2.72, "mean_Å": 2.72}, "Ru": {"count": 8, "shortest_Å": 2.36, "mean_Å": 2.54}}, "charge_e": 0.46, "volume_Å³": 10.9, "moment_μB": 0.0}, "jump_Å": 2.06, "neighbours_left_behind": 6, "other_atoms_that_moved_over_1_Å": ["Ru 1.1", "Ru 1.1"], "band": [[0.0, 0.0], [0.1, 0.25], [0.4, 0.71], [0.8, 0.74], [1.6, 0.81], [2.0, 0.85], [2.1, 0.71]], "other_bands'_tops_eV": ["1.17", "1.25", "1.54", "1.76 (unfinished)", "2.10 (unfinished)"], "moved_with_spin": false, "rise_in_the_cell's_pressure_from_start_to_top_GPa": 1.2}}, {"cell": 2, "solution_energy_eV": {"r²SCAN": 0.59, "RPBE": 0.58}, "barrier_eV": {"r²SCAN": 0.94, "PBEsol": 1.15, "RPBE": 0.92}, "top_over_the_element_eV": {"r²SCAN": 1.54, "PBEsol": 1.56, "RPBE": 1.51}, "end_over_start_eV": {"r²SCAN": 0.38, "PBEsol": 0.56}, "log10_of_the_hop's_rate_per_s": {"100 °C": {"r²SCAN": 0.1, "PBEsol": -2.6, "RPBE": 0.4, "spread": 3.0}, "400 °C": {"r²SCAN": 6.1, "PBEsol": 4.6, "RPBE": 6.2, "spread": 1.6}}, "in_r²SCAN": {"start's_distance_from_the_void_Å": 0.7, "at_the_start": {"neighbours": {"P": {"count": 1, "shortest_Å": 2.45, "mean_Å": 2.45}, "Ru": {"count": 8, "shortest_Å": 2.38, "mean_Å": 2.59}}, "charge_e": 0.63, "volume_Å³": 9.9, "moment_μB": 0.0}, "host_atoms_displaced_over_1_Å_at_the_start": {}, "rise_in_the_cell's_pressure_on_insertion_GPa": 2.31, "estimated_change_at_a_relaxed_volume_eV": {"solution_energy": -0.08, "barrier": -0.1}, "at_the_top": {"neighbours": {"P": {"count": 1, "shortest_Å": 2.44, "mean_Å": 2.44}, "Ru": {"count": 7, "shortest_Å": 2.33, "mean_Å": 2.52}}, "charge_e": 0.5, "volume_Å³": 10.9, "moment_μB": 0.0}, "moving_most_across_the_top": "the guest", "at_the_end": {"neighbours": {"P": {"count": 1, "shortest_Å": 2.39, "mean_Å": 2.39}, "Ru": {"count": 9, "shortest_Å": 2.38, "mean_Å": 2.63}}, "charge_e": 0.56, "volume_Å³": 10.6, "moment_μB": 0.0}, "jump_Å": 2.72, "neighbours_left_behind": 5, "other_atoms_that_moved_over_1_Å": ["P 2.0"], "band": [[0.0, 0.0], [0.2, 0.29], [0.5, 0.51], [1.1, 0.73], [1.5, 0.89], [2.0, 0.92], [2.2, 0.92], [2.4, 0.97], [2.5, 0.83], [2.7, 0.54], [2.7, 0.45]], "other_bands'_tops_eV": ["1.07", "1.88 (unfinished)", "1.88 (unfinished)", "1.90 (unfinished)"], "moved_with_spin": false, "rise_in_the_cell's_pressure_from_start_to_top_GPa": 1.23}}, {"cell": 2, "took_the_site_of_a_host_atom": "P", "solution_energy_eV": {"PBEsol": -0.18}, "barrier_eV": {"r²SCAN": 1.42, "PBEsol": 1.37, "RPBE": 1.27}, "top_over_the_element_eV": {"r²SCAN": 1.51, "PBEsol": 1.19, "RPBE": 1.32}, "end_over_start_eV": {"r²SCAN": 0.31, "PBEsol": 0.28, "RPBE": 0.3}, "log10_of_the_hop's_rate_per_s": {"100 °C": {"r²SCAN": -6.3, "PBEsol": -5.6, "RPBE": -4.3, "spread": 2.0}, "400 °C": {"r²SCAN": 2.5, "PBEsol": 2.9, "RPBE": 3.6, "spread": 1.1}}, "in_r²SCAN": {"start's_distance_from_the_void_Å": 2.1, "at_the_start": {"neighbours": {"P": {"count": 1, "shortest_Å": 2.5, "mean_Å": 2.5}, "Ru": {"count": 10, "shortest_Å": 2.45, "mean_Å": 2.75}}, "charge_e": 0.51, "volume_Å³": 11.6, "moment_μB": 0.0}, "host_atoms_displaced_over_1_Å_at_the_start": {"P": 4, "Ru": 7}, "rise_in_the_cell's_pressure_on_insertion_GPa": 1.93, "estimated_change_at_a_relaxed_volume_eV": {"solution_energy": -0.05, "barrier": -0.02}, "at_the_top": {"neighbours": {"P": {"count": 1, "shortest_Å": 2.45, "mean_Å": 2.45}, "Ru": {"count": 9, "shortest_Å": 2.45, "mean_Å": 2.66}}, "charge_e": 0.51, "volume_Å³": 11.1, "moment_μB": 0.0, "cell's_moment_μB": 0.7, "atoms_near": "P 0.08 -2.38 -0.58; Ru 1.36 0.11 2.03; Ru -1.82 -1.38 -1.07; Ru -2.01 1.28 -0.82; Ru 2.47 0.40 -0.46; Ru -0.33 2.34 0.98; Ru -0.21 0.13 -2.70; Ru -2.42 -0.21 1.31; Ru 0.78 2.34 -1.49; Ru 1.96 -2.21 0.69; P 1.90 2.16 1.27; Ru -0.69 -1.69 2.77"}, "moving_most_across_the_top": "the guest", "at_the_end": {"neighbours": {"P": {"count": 1, "shortest_Å": 2.63, "mean_Å": 2.63}, "Ru": {"count": 8, "shortest_Å": 2.46, "mean_Å": 2.6}}, "charge_e": 0.5, "volume_Å³": 11.0, "moment_μB": 0.0}, "jump_Å": 2.51, "neighbours_left_behind": 6, "other_atoms_that_moved_over_1_Å": ["P 1.8", "Ru 1.1", "Ru 1.1", "Ru 1.0", "Ru 1.0"], "band": [[0.0, 0.0], [0.1, 0.1], [0.3, 0.2], [0.5, 0.66], [0.6, 0.89], [0.9, 1.05], [1.3], [2.1, 0.68], [2.3, 0.33], [2.5, 0.14]], "other_bands'_tops_eV": ["1.94", "2.42 (unfinished)", "2.49 (unfinished)", "2.72 (unfinished)"], "moved_with_spin": false, "rise_in_the_cell's_pressure_from_start_to_top_GPa": 0.34}}, {"cell": 3, "solution_energy_eV": {"PBEsol": 0.22, "RPBE": 0.45}, "barrier_eV": {"PBEsol": 0.69, "RPBE": 0.6}, "top_over_the_element_eV": {"PBEsol": 0.91, "RPBE": 1.05}, "end_over_start_eV": {"PBEsol": 0.48, "RPBE": 0.29}, "log10_of_the_hop's_rate_per_s": {"100 °C": {"r²SCAN": 3.2, "PBEsol": 3.6, "RPBE": 4.8, "spread": 1.6}, "400 °C": {"r²SCAN": 7.7, "PBEsol": 8.0, "RPBE": 8.6, "spread": 0.9}}, "in_r²SCAN": {"start's_distance_from_the_void_Å": 0.3, "at_the_start": {"neighbours": {"P": {"count": 1, "shortest_Å": 2.46, "mean_Å": 2.46}, "Ru": {"count": 9, "shortest_Å": 2.4, "mean_Å": 2.55}}, "charge_e": 0.61, "volume_Å³": 9.5, "moment_μB": 0.0, "atoms_near": "Ru 0.62 -2.22 -0.65; Ru -1.05 1.29 -1.80; P -1.05 2.19 0.38; Ru 1.34 2.06 -0.22; Ru 0.77 -1.20 2.02; Ru -1.99 -1.41 -0.83; Ru -1.92 -0.42 1.67; Ru 2.61 -0.50 0.03; Ru 0.09 1.51 2.23; Ru 1.39 -0.05 -2.31; P -0.92 -2.56 1.08; P -0.79 -0.83 -2.69; P 2.34 0.96 1.76; Ru -3.20 1.24 0.11"}, "host_atoms_displaced_over_1_Å_at_the_start": {}, "rise_in_the_cell's_pressure_on_insertion_GPa": 2.23, "estimated_change_at_a_relaxed_volume_eV": {"solution_energy": -0.07, "barrier": -0.02}, "at_the_top": {"neighbours": {"P": {"count": 1, "shortest_Å": 2.46, "mean_Å": 2.46}, "Ru": {"count": 7, "shortest_Å": 2.41, "mean_Å": 2.61}}, "charge_e": 0.56, "volume_Å³": 11.3, "moment_μB": 0.0, "atoms_near": "Ru -1.49 -1.27 -1.41; P -0.33 2.40 -0.43; Ru -1.69 0.58 1.72; Ru 1.81 -0.79 1.54; Ru 1.25 -1.83 -1.18; Ru 0.80 1.86 1.51; P 0.50 -2.72 0.77; Ru -0.35 1.34 -2.52; Ru -2.53 1.41 -0.58; Ru 1.98 2.21 -1.09; Ru -1.77 -2.60 1.07; P 2.98 1.27 0.96; P -0.21 -0.79 -3.28; Ru 3.30 -0.24 -0.71; Ru 0.18 0.15 3.44"}, "moving_most_across_the_top": "Ru, 2.5 Å from the guest", "at_the_end": {"neighbours": {"P": {"count": 2, "shortest_Å": 2.64, "mean_Å": 2.68}, "Ru": {"count": 8, "shortest_Å": 2.46, "mean_Å": 2.74}}, "charge_e": 0.61, "volume_Å³": 12.0, "moment_μB": 0.0}, "jump_Å": 2.08, "neighbours_left_behind": 6, "other_atoms_that_moved_over_1_Å": ["Ru 1.4", "P 1.3"], "band": [[0.0, 0.0], [0.1, 0.33], [1.0, 0.82], [1.2, 0.76], [1.3, 0.71], [1.5, 0.65], [2.1, 0.49]], "other_bands'_tops_eV": ["0.94", "1.47", "1.36 (unfinished)", "1.40 (unfinished)", "1.46 (unfinished)"], "moved_with_spin": false, "rise_in_the_cell's_pressure_from_start_to_top_GPa": 0.35}}, {"cell": 3, "solution_energy_eV": {"r²SCAN": -0.7, "PBEsol": -0.74, "RPBE": -0.62}, "barrier_eV": {"r²SCAN": 0.77, "PBEsol": 0.52, "RPBE": 0.67}, "top_over_the_element_eV": {"r²SCAN": 0.07, "PBEsol": -0.22, "RPBE": 0.06}, "end_over_start_eV": {"r²SCAN": 0.22, "PBEsol": 0.14, "RPBE": 0.25}, "log10_of_the_hop's_rate_per_s": {"100 °C": {"r²SCAN": 2.5, "PBEsol": 5.9, "RPBE": 3.8, "spread": 3.4}, "400 °C": {"r²SCAN": 7.4, "PBEsol": 9.3, "RPBE": 8.1, "spread": 1.9}}, "in_r²SCAN": {"start's_distance_from_the_void_Å": 1.3, "at_the_start": {"neighbours": {"P": {"count": 1, "shortest_Å": 2.67, "mean_Å": 2.67}, "Ru": {"count": 9, "shortest_Å": 2.43, "mean_Å": 2.68}}, "charge_e": 0.49, "volume_Å³": 11.4, "moment_μB": 0.0, "atoms_near": "Ru 0.27 0.80 2.28; Ru 0.96 -2.01 -1.11; Ru -0.89 0.18 -2.36; Ru -1.89 -1.80 -0.17; Ru 2.09 -1.16 1.10; P 2.59 0.40 -0.49; Ru -0.18 2.62 0.47; Ru -2.19 1.09 1.21; Ru -1.28 -1.42 2.28; P -2.89 0.18 -0.87; Ru 1.51 2.28 -1.40; Ru 1.91 -0.21 -2.78; Ru 0.21 -3.24 1.18; P -0.49 2.51 -2.39; Ru -2.41 2.31 -1.23"}, "host_atoms_displaced_over_1_Å_at_the_start": {"Ru": 1}, "rise_in_the_cell's_pressure_on_insertion_GPa": 2.87, "estimated_change_at_a_relaxed_volume_eV": {"solution_energy": -0.12, "barrier": 0.06}, "at_the_top": {"neighbours": {"P": {"count": 2, "shortest_Å": 2.67, "mean_Å": 2.7}, "Ru": {"count": 8, "shortest_Å": 2.39, "mean_Å": 2.6}}, "charge_e": 0.48, "volume_Å³": 11.1, "moment_μB": 0.0, "atoms_near": "Ru 0.68 0.87 2.12; Ru 1.29 -1.71 -1.29; Ru -1.78 -1.74 -0.28; Ru -0.10 2.59 0.25; Ru -0.62 0.33 -2.51; P 2.36 0.65 -1.07; Ru 2.45 -0.76 0.86; P -2.52 0.32 -0.96; Ru -2.06 1.28 1.27; Ru -1.11 -1.31 2.16; Ru 0.47 -3.08 0.83; P 0.11 2.61 -2.43"}, "moving_most_across_the_top": "P, 2.7 Å from the guest", "at_the_end": {"neighbours": {"P": {"count": 1, "shortest_Å": 2.53, "mean_Å": 2.53}, "Ru": {"count": 8, "shortest_Å": 2.43, "mean_Å": 2.55}}, "charge_e": 0.5, "volume_Å³": 10.7, "moment_μB": 0.0}, "jump_Å": 2.11, "neighbours_left_behind": 4, "other_atoms_that_moved_over_1_Å": ["Ru 1.7", "P 1.5", "Ru 1.4"], "band": [[0.0, 0.0], [0.1, 0.07], [0.3, 0.41], [0.3, 0.74], [0.6, 0.53], [0.8, 0.09], [0.8, 0.12], [0.8, 0.26], [1.4, 0.68], [1.8, 0.62], [2.1, 0.07]], "band's_warnings": ["neb_end_point"], "other_bands'_tops_eV": ["1.51 (unfinished)", "1.86 (unfinished)", "2.04 (unfinished)", "2.22 (unfinished)", "2.41 (unfinished)"], "moved_with_spin": false, "rise_in_the_cell's_pressure_from_start_to_top_GPa": -0.78}}], "run_times": ["a search for paths on the learned potential PET-MAD-S 1.6 (101 atoms): 5,657 s on 16 vCPUs (AMD EPYC).", "r²SCAN relaxations and elastic bands in our DFT code, for a guest in a void, 13 runs (101 atoms): 65 to 149 s each on one H100.", "searches for saddles and their ends with a learned potential, and not DFT, 6 runs (101 atoms): 91 to 161 s each on one shared H100.", "searches for lower electronic states, and single points in r²SCAN, PBEsol and RPBE, in our DFT code, 7 runs (100 to 101 atoms): 36 to 106 s each on one H100.", "r²SCAN relaxation of an element's crystal in our DFT code (4 atoms): 23 s on 8 vCPUs (AMD EPYC).", "PBEsol relaxation of an element's crystal in our DFT code (4 atoms): 18 s on 8 vCPUs (AMD EPYC).", "RPBE relaxation of an element's crystal in our DFT code (4 atoms): 18 s on 8 vCPUs (AMD EPYC).", "searches for lower electronic states, and single points in r²SCAN, PBEsol and RPBE, in our DFT code, 2 runs (100 atoms): 35 to 36 s each on one H200."]}